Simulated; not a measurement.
{"formula": "Tl3Y2BiS6", "space_group": "C2/m", "property": "band gap", "method": {"name": "HSE06, without phonons or spin–orbit coupling, but for the values that name the coupling", "program": "dft", "known_error": "In our tests on 56 compounds of Tl, Pb or Bi, HSE06 without spin–orbit coupling missed the measured gap by 0.5 eV on average, and was usually too wide."}, "notes": ["The change that spin–orbit coupling makes to the gap is from HSE06 made self-consistent with it.", "In our tests on 16 gaps under 4 eV, HSE06 with the coupling was 0.2 eV narrower than measured on average, and it can be 1 eV narrower in an ionic crystal.", "Coordinates of k are in the reciprocal axes of the conventional cell."], "structure": {"cell": {"a": 6.983, "b": 12.097, "c": 7.778, "beta": 107.41}, "sites": [["Tl", "2a", 0, 0, 0], ["Tl", "4g", 0, 0.3342, 0], ["Y", "4h", 0, 0.1667, 0.5], ["Bi", "2d", 0, 0.5, 0.5], ["S", "4i", 0.2264, 0, 0.7031], ["S", "8j", 0.2386, 0.3293, 0.7036]], "relaxed_in": "r²SCAN+rVV10", "starting_structure": "a calculated one from the Alexandria database"}, "values": {"band_gap_eV": 1.56, "gap_type": "indirect", "valence_top_at": "zone-boundary point k = (0, 0, 0.5)", "conduction_bottom_at": "zone-boundary point k = (0, 1, 0)", "least_direct_gap_eV": 2.38, "least_direct_gap_at": "zone-boundary point k = (0, 1, 0)", "band_gap_with_spin_orbit_eV": 1.21, "least_direct_gap_with_spin_orbit_eV": 2.01}, "ground_state": {"method": "r²SCAN+rVV10", "program": "dft", "energy_above_hull_meV_per_atom": 0, "band_gap_eV": 1.24, "band_gap_with_spin_orbit_eV": 0.9, "magnetic_order": "none"}, "run_times": {"this_property": ["HSE06 single point with band energies, 2 runs (12 atoms): 11 s (18 k-points, bands at 1 k-point) and 22 s (48 k-points, bands at 2 k-points) on 16 vCPUs (AMD EPYC).", "HSE06+SOC single point with band energies (12 atoms, 18 k-points, bands at 1 k-point): 59 s on 16 vCPUs (AMD EPYC).", "Together these used 25 vCPU-minutes."]}}